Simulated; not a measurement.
{"film": "amorphous InGaZnO₄ of low density (4.75 g/cm³)", "defect": "one added H", "method": "Plane-wave PAW DFT in VASP 6.6.1, with the potentials In_d, Ga_d_GW, Zn, O and H, at 450 eV, in a periodic amorphous cell of about 72 metal atoms, made self-consistent at the one k-point (¼, ¼, ¼). Each run begins with a rough one in PBEsol, which in a charged cell gives a BRMIX warning, as it starts from neutral atoms. Every run is a single point at a structure that r²SCAN relaxed in our DFT code, in a cell that a learned potential had quenched. A defect's structure is a minimum from a search about one site. It needn't be the lowest there, nor its charge the stable one. The cell has one defect for about 100 O, and a uniform background cancels any charge. Its O are matched to the perfect film's by the least movement, which also names any vacant site, and a distance from the defect is from the nearest of that site and its H. r²SCAN and LAK are meta-GGAs, and HSE06 is a screened hybrid. A quadrupole coupling, as NMR sees it, is C_Q = eQV_zz/h, where V_zz is the largest principal value in size of the electric field gradient at the nucleus, with the atoms at rest and no spin. η is that tensor's asymmetry, from 0 to 1, and near 1 the sign of C_Q means little. Q is 2.85783 for ²H, −25.58 for ¹⁷O, 772 for ¹¹⁵In, 107 for ⁷¹Ga and 122 for ⁶⁷Zn, in mb (Pyykkö, Mol. Phys. 116, 1328, 2018), the last good to 8%. The cores are frozen, so their polarisation is left out. The atoms described are any H, any hydroxyl's O, the nearest metal to any H on metal and, where electrons are trapped, the nearby metal or pair of metals whose spheres gain most s electrons in r²SCAN. Beside an H, those must also match the metals that hold the electrons in our DFT code. If that leaves no O or no metal, the most changed one is added, which is that within 4 Å whose 1s level the defect moves most, up or down. In, Ga and Zn count as bonded to O within 2.65, 2.35 and 2.5 Å, and to H within 2.45, 2.2 and 2.25, and H to O within 1.3.", "film's_making": "The film is modelled by 8 cubic, periodic and stoichiometric cells of 168 atoms, with no surface and no hydrogen of their own. A learned potential cooled each from a melt, at 10 K/ps from 1,900 to 700 K, in a swollen box that it then released, which left it less dense, with wider voids. r²SCAN relaxed the cells to zero pressure, though a cube keeps a shear stress of about 1 GPa, and aged them: it put a vacancy (neutral, and +2) or a proton at each O, or a hydride beside each metal atom, relaxed, undid that and relaxed again, and kept any form that was over 0.04 eV lower with no O–O or metal–metal bond. A wider search can still find lower ones. A sputtered or ALD film isn't made so, and its structure may differ.", "known_errors": "Against PySCF's r²SCAN with all electrons in 11 small molecules, the gradients at In, Ga and Zn were on average 10 to 12% too small with the usual potentials, and 2 to 4% with semicore ones, which free the next s and p shells. With either they were about 4% too small at O, and 3% too large at H. In four cells of amorphous InGaZnO₄, semicore potentials raised In's by 10%, Ga's by 9% and Zn's by 4%. No value here is corrected for that. In five defects' cells with the usual potentials, a cutoff of 600 eV or four k-points moved an element's in r²SCAN by under 1% on average. No larger cell was tried, and no second code has repeated a film.", "lab_check": "Against seven measured couplings of Zn, Ga and O in crystalline oxides and hydroxides, r²SCAN's median miss was 20%, which misses our bar of 15%, LAK's 20% and HSE06's 18%. r²SCAN's were 20 to 26% too small at three Ga, 43% at the one Zn, and up to 17% too large at three O. With semicore potentials, which we tried afterwards, its median miss was 18%. We found none at In or H, or in a film.", "series": "Quadrupole couplings: added H atoms in amorphous InGaZnO₄ of low density (4.75 g/cm³)", "cell": {"name": "cell 5, site 161", "atoms_with_no_defect": "In24 Ga24 Zn24 O96", "side_Å": 13.77, "film's_density_g/cm³": 4.75}, "charge": "−1", "hydrogen_is": "a hydroxyl", "atoms_within_4_Å_of_the_defect_or_described_below,_by_their_numbers_in_this_cell,_xyz_in_Å": "H 168: 0.00 0.00 0.00; O 161: 0.48 0.84 -0.20; O 155: -0.34 -1.82 0.42; Ga 41: 0.99 0.75 -1.97; In 5: 1.46 1.12 1.77; O 113: -0.55 0.96 2.33; O 162: 0.86 -1.05 -2.39; Zn 49: 0.23 -2.67 -1.30; O 109: 2.70 -0.51 1.18; Ga 38: -2.11 -2.05 0.81; In 9: 1.57 -2.31 1.41; O 98: -0.23 1.80 -2.83; Ga 25: -0.83 -0.56 3.33; O 159: -3.32 -1.13 -0.27; O 77: -2.70 2.20 -0.63; In 19: -2.46 1.99 1.64; O 131: 0.76 -1.53 3.24; O 110: 1.93 -3.14 -0.47; O 102: 2.66 1.54 -2.15; O 117: -2.33 -1.45 2.60; Ga 33: -1.70 2.69 -2.09; O 139: 2.66 2.67 1.09", "about_this_form": ["Its H is bonded as at charge +1, and metals nearby trap the two further electrons. Except in Ga-rich films with no In, such forms nearly always lie over their site's form at +1 in HSE06, even with the Fermi level at the conduction edge."], "nuclei": [{"nucleus": "²H of atom 168", "is": "a hydroxyl's H", "neighbours_(and_how_many_O_each_metal_has)": "nearest O at 0.983 and 1.90 Å; its O has Ga at 1.85 Å (4 O), In at 2.22 Å (5 O)", "C_Q_MHz": {"r²SCAN": 0.24, "LAK": 0.239, "HSE06": 0.241}, "η": {"r²SCAN": 0.1, "LAK": 0.11, "HSE06": 0.1}}, {"nucleus": "¹⁷O of atom 161", "is": "a hydroxyl's O", "neighbours_(and_how_many_O_each_metal_has)": "Ga at 1.85 Å (4 O), In at 2.22 Å (5 O); H at 0.983 Å", "from_the_defect_Å": 0.98, "in_the_perfect_film": "Ga at 1.82 Å (4 O), In at 2.07 Å (5 O), In at 2.17 Å (5 O)", "moved_from_there_Å": 0.31, "in_the_perfect_film_in_r²SCAN": {"C_Q_MHz": 4.91, "η": 0.17}, "C_Q_MHz": {"r²SCAN": 6.35, "LAK": 6.15, "HSE06": 6.49}, "η": {"r²SCAN": 0.81, "LAK": 0.93, "HSE06": 0.77}}, {"nucleus": "¹¹⁵In of atom 19", "is": "a metal with a share of the trapped electrons", "neighbours": "O at 2.28 and 2.30 Å; nearest metal Zn at 3.41 Å", "from_the_defect_Å": 3.56, "in_the_perfect_film": "O at 2.07, 2.09, 2.10, 2.23 and 2.37 Å; nearest metal Ga at 2.90 Å", "moved_from_there_Å": 2.36, "s_electrons_gained_in_r²SCAN": 0.43, "in_the_perfect_film_in_r²SCAN": {"C_Q_MHz": 253, "η": 0.62}, "C_Q_MHz": {"r²SCAN": 304, "LAK": 291, "HSE06": 302}, "η": {"r²SCAN": 0.24, "LAK": 0.25, "HSE06": 0.27}}], "other_atoms_within_4_Å": {"columns": "the atom (and its neighbours), its distance from the defect in Å, C_Q in MHz in the perfect film in r²SCAN, the same here in r²SCAN, LAK and HSE06, and η here in r²SCAN", "rows": ["O 155 (InGaZn, was In2GaZn) 1.90 -2.19 -3.74 -3.48 -3.95 0.81", "Ga 41 (4 O) 2.33 -5.2 7.1 7.2 7.1 0.61", "In 5 (5 O) 2.55 -176 -212 -209 -227 0.48", "O 113 (In2Ga) 2.58 4.73 5.21 4.84 5.44 0.34", "O 162 (Ga2Zn) 2.74 5.45 5.22 4.69 5.41 0.57", "Zn 49 (4 O) 2.98 -18.9 -17.0 -17.2 -17.7 0.29", "O 109 (In2Ga) 2.99 5.12 5.17 4.75 5.46 0.65", "Ga 38 (4 O) 3.05 -21.5 -13.8 -13.8 -14.3 0.66", "In 9 (5 O) 3.13 -209 206 203 221 0.75", "O 98 (InGa2) 3.36 5.31 5.34 4.87 5.56 0.40", "Ga 25 (4 O) 3.48 5.7 -4.0 -4.0 -4.2 0.74", "O 159 (InGaZn, was In2GaZn) 3.52 -2.47 4.84 4.57 4.96 0.74", "O 77 (InGaZn) 3.54 5.48 4.79 4.44 4.95 0.56", "O 131 (InGaZn) 3.66 5.26 5.03 4.65 5.17 0.50", "O 110 (In2Zn) 3.71 5.61 -5.49 -5.12 -5.78 0.94", "O 102 (InGa2) 3.74 5.39 5.54 4.99 5.78 0.38", "O 117 (Ga2Zn) 3.78 5.89 5.88 5.46 6.07 0.18", "Ga 33 (4 O) 3.81 -12.8 15.1 15.0 15.8 0.46", "O 139 (In2Zn) 3.92 5.11 4.95 4.62 5.07 0.31"]}, "run_times": ["r²SCAN ground state, with core levels and field gradients, in VASP, 2 runs (168 to 169 atoms): 758 to 886 s each on 16 vCPUs (AMD EPYC, Intel Xeon).", "LAK ground state, with core levels and field gradients, in VASP (169 atoms): 821 s on 16 vCPUs (AMD EPYC).", "HSE06 ground state, with core levels and field gradients, in VASP (169 atoms): 3,021 s on 16 vCPUs (Intel Xeon)."]}